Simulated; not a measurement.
{"what": "Modifying a surface, as before an etch: added Cl, on bare Pd(110)", "coverage": "4 Cl atoms in the cell, which is 4.7 per nm², or 1/2 for each (1×1) cell of the unreconstructed face", "series": "The coverage changes, through 1, 2, 4, 6, 8, 12 and 16 in the cell.", "method": "Plane-wave PAW DFT in our DFT code, with a smooth cutoff centred on 570 eV, a shifted 3×4 mesh, a dipole correction, and Gaussian smearing of 0.2 eV, extrapolated to zero. Slabs and gases were relaxed in r²SCAN+rVV10. RPBE and rev-vdW-DF2 are single points on the r²SCAN+rVV10 structures and lattice, and of those only rev-vdW-DF2 has dispersion. The cell keeps the untreated lattice, so a modified layer can be strained. Energies have no zero-point, thermal or spin–orbit terms, and none is a barrier. Each slab's energy had a search for lower electronic states, spin-polarised ones included. Each gas is the lowest of a few shapes, in each functional's own lowest spin, which needn't be the measured ground state.", "starting_surface": "Pd₆₄, over 85.6 Å². The slab was cut from the bulk crystal, with 8 atomic layers. The lowest 3 are held at the bulk's places.", "search": "Basin hopping with short anneals, on the learned potentials PET-MAD-XS and PET-MAD-S (1.6), which have no spin, tried 7,858 structures, with the added atoms on the surface, in its bonds and beneath it. The surface's own atoms could move, but none was added or lost. A structure didn't count if a molecule had come off, if two like added atoms had bonded, if one lay among the held atoms, or if it stood over 6 Å above the starting top. DFT calculated 16 of them and relaxed 4, with PET-MAD-S choosing the optimiser's steps. The lowest in this cell needn't be the real surface's form, nor one that it can reach.", "known_errors": "This kind's check against measurements passed for structures, and missed for energies and levels. In r²SCAN+rVV10, 25 bond lengths of adatoms on metals, Si and Ge were off by a mean 1.3% (0.03 Å), and the commonest site was right in all 30 layers, though for I on Ni(100) the lowest structure was a rebuilt one, and not the measured overlayer. It overbound H, O, Cl and I on metals by a mean 12% of the bond to the free atom (0.41 eV in 14 cases, against a mark of 8%), and by 28% in the four with a halogen. On those 14, rev-vdW-DF2 erred by 12% and RPBE by 5%. They take the lowest calculated coverage, which can be below the measured one. In r²SCAN+rVV10, eight changes of a work function, ionisation energy or electron affinity were off by a mean 38% (0.51 eV, against a mark of 25%), and 11 of 12 measured signs were right. The largest error was 87% (2.6 eV), for O on diamond, where the search found a rebuilt layer that the real surface needn't have. Against nine measured enthalpies of reactions among main-group gases, the bare electronic energies were off by a mean 2% (0.16 eV) in r²SCAN+rVV10, 8% in RPBE, 5% in rev-vdW-DF2 and 2% in HSE06. Against four of tungsten's fluorides, which also lack spin–orbit coupling, r²SCAN+rVV10 overbound by a mean 7% (0.9 eV). Removal energies haven't been checked against measurements, and aren't etch rates. They can jump by several eV between coverages, with how well the hole heals. Of about 1,600 whose remaining atoms another calculation also reached, a fifth were over 10% lower with the rest in its lowest known form. RPBE's removal energies can be far below the others'. In one test each on Si, TiN and HfO₂, relaxing the slabs in RPBE at its own volume raised them by 1, 5 and 19% (up to 0.65 eV), which closed under a fifth of that difference. A second search, twice as hard and from another seed, ended over 0.05 eV a cell above or below the first in 3 of 78 plain overlayers, and in 33 of 76 rebuilt layers. Those 33 differed by a median 3% of the mean reaction energy (0.04 eV), and four by over 10%. On the same structures and one k-point, VASP differed from our DFT code by a mean 0.7% in both 173 reaction energies (0.01 eV) and 100 removal energies (0.03 eV).", "doubts": ["Some of these results are doubtful; see the notes after them."], "lowest_structure_in_r²SCAN+rVV10": "The added atoms lie on the surface, and break none of its back bonds.", "reaction_energies_eV (negative is downhill)": [{"reaction": "1/2 Cl₂(g) → Cl(surface)", "mean_from_the_starting_surface": {"r²SCAN+rVV10": -2.14, "RPBE": -1.45, "rev-vdW-DF2": -1.92}, "methods_on_its_sign": "they agree", "mean_from_2_to_4_in_the_cell": {"r²SCAN+rVV10": -2.09, "RPBE": -1.39, "rev-vdW-DF2": -1.89}}, {"reaction": "Cl(g) → Cl(surface)", "mean_from_the_starting_surface": {"r²SCAN+rVV10": -3.45, "RPBE": -2.74, "rev-vdW-DF2": -3.33}, "methods_on_its_sign": "they agree"}, {"reaction": "HCl(g) → Cl(surface) + 1/2 H₂(g)", "mean_from_the_starting_surface": {"r²SCAN+rVV10": -1.18, "RPBE": -0.54, "rev-vdW-DF2": -1.05}, "methods_on_its_sign": "they agree"}], "taking_off_an_atom": {"about": "The energy to take one atom of the surface into the gas, alone or with ligands from within 5 Å. PET-MAD-S ranked up to 12 unlike atoms that have enough within that reach, mostly with only their own and the nearest others, and DFT relaxed what the easiest of those left behind. That had no further search, so each value is an upper bound on its reaction's energy in this cell. A lone atom was taken from a modified site. Bonds and moves are net changes, since a like atom can drop into the hole. Only these products were tried.", "from_this_surface": [{"leaves_as": "Pd(g)", "its_unpaired_electrons_in_r²SCAN+rVV10": 0, "energy_eV": {"r²SCAN+rVV10": 4.77, "RPBE": 3.36, "rev-vdW-DF2": 4.35}, "methods_on_the_sign": "they agree", "bonds_cut": {"Pd–Pd": 7, "Pd–Cl": 1}, "net_bonds_gained_by_the_rest": {"Pd–Cl": 3}, "atoms_tried": 1, "largest_move_of_the_rest_Å": 1.46, "doubts": ["Some of these results are doubtful; see the notes after them."], "notes_on_the_results": {"doubts": ["It's magnetic in r²SCAN+rVV10 (26.3 μB over all atoms) but hardly or not at all in RPBE, so that may be r²SCAN's known excess of magnetism.", "In r²SCAN+rVV10 the program warned of: unconfirmed state.", "In RPBE the program warned of: unconfirmed state.", "In rev-vdW-DF2 the program warned of: unconfirmed state."]}}, {"leaves_as": "PdCl₂(g)", "its_unpaired_electrons_in_r²SCAN+rVV10": 2, "energy_eV": {"r²SCAN+rVV10": 5.43, "RPBE": 3.23, "rev-vdW-DF2": 4.96}, "methods_on_the_sign": "they agree", "bonds_cut": {"Pd–Pd": 7, "Pd–Cl": 3}, "its_ligands": "It had 1 of its 2 ligands, and took 1 from other atoms.", "atoms_tried": 1, "largest_move_of_the_rest_Å": 0.32, "doubts": ["Some of these results are doubtful; see the notes after them."], "notes_on_the_results": {"doubts": ["It's magnetic in r²SCAN+rVV10 (26.0 μB over all atoms) but hardly or not at all in RPBE, so that may be r²SCAN's known excess of magnetism.", "In r²SCAN+rVV10 the program warned of: unconfirmed state.", "In RPBE the program warned of: unconfirmed state.", "In rev-vdW-DF2 the program warned of: unconfirmed state."]}}], "from_the_starting_surface": [{"leaves_as": "Pd(g)", "its_unpaired_electrons_in_r²SCAN+rVV10": 0, "energy_eV": {"r²SCAN+rVV10": 4.77, "RPBE": 3.22, "rev-vdW-DF2": 4.26}, "methods_on_the_sign": "they agree", "bonds_cut": {"Pd–Pd": 7}, "atoms_tried": 3, "largest_move_of_the_rest_Å": 0.07, "doubts": ["Some of these results are doubtful; see the notes after them."], "notes_on_the_results": {"doubts": ["It's magnetic in r²SCAN+rVV10 (25.8 μB over all atoms) but hardly or not at all in RPBE, so that may be r²SCAN's known excess of magnetism.", "In r²SCAN+rVV10 the program warned of: unconfirmed state.", "In RPBE the program warned of: unconfirmed state.", "In rev-vdW-DF2 the program warned of: unconfirmed state."]}}]}, "the_modified_layer": {"about": "All in r²SCAN+rVV10, as means over each group. For the surface's own atoms, two numbers are the values before and after the modification. Bonds are judged by distance. A back bond joins two of the starting surface's atoms, other than H and terminal groups, and counts as broken once it's 25% longer or another atom has gone into it. ICOHP (more negative for a stronger covalent bond, and not a bond energy) and the bond order ICOBI come from our DFT code's own, still provisional projection, and compare only between bonds of the same elements. Bader's charges are left out where their basins are in doubt. Löwdin's depend on the projection, and show only trends.", "added_atoms": [{"atoms": "4 Cl, bonded to 2 Pd", "height_over_those_Å": 1.51, "Bader_charge_e": -0.42, "Löwdin_charge_e": -0.32, "Cl–Pd": {"length_Å": 2.4, "ICOHP_eV": -1.93, "ICOBI": 0.29}}], "lowest_and_highest_added_atom_over_the_starting_top_Å": [1.6, 1.6], "mean_distance_to_the_nearest_like_added_atom_Å": {"Cl": 4.76}, "the_surface's_atoms": [{"atoms": "8 Pd, bonded to 1 Cl of the added atoms", "rise_Å": 0.09, "Bader_charge_e": [-0.02, 0.17], "change_of_Löwdin_charge_e": 0.16, "size_of_the_Hirshfeld_moment_μB": [0.42, 0.34], "back_bonds_an_atom": {"before": 7.0, "kept": 7.0}, "kept_back_bonds": {"to": "Pd", "length_Å": [2.707, 2.748], "ICOHP_eV": [-0.99, -0.89], "ICOBI": [0.198, 0.169]}}], "broken_back_bonds_in_the_cell": 0, "the_cell's_net_and_summed_absolute_moments_μB": {"before": [26.63, 26.7], "after": [26.14, 26.2]}}, "levels_eV": {"work_function_before_and_after": {"r²SCAN+rVV10": [4.75, 5.96], "RPBE": [4.56, 5.66], "rev-vdW-DF2": [5.04, 5.99]}, "its_change": {"r²SCAN+rVV10": 1.22, "RPBE": 1.11, "rev-vdW-DF2": 0.96}}, "other_structures": {"others_that_r²SCAN+rVV10_relaxed_to_within_0.01_to_0.2_eV_a_cell": 2, "some_with_other_sites_or_bonds (which needn't be the next lowest)": [{"r²SCAN+rVV10_energy_above_this_one_eV_a_cell": 0.58, "added_atoms": "3 Cl bonded to 2 Pd; 1 Cl bonded to 3 Pd. Broken bonds of the surface's own: 5. New ones: 1."}]}, "structure": {"about": "Relaxed in r²SCAN+rVV10, in Cartesian Å, and without its 40 deepest atoms.", "cell": [[11.004, 0.0, 0.0], [0.0, 7.781, 0.0], [0.0, 0.0, 29.0]], "added": ["Cl 2.75 5.84 13.15", "Cl 0.00 1.95 13.15", "Cl 8.25 5.84 13.15", "Cl 5.50 1.95 13.15"], "others": ["Pd 0.00 0.08 11.64", "Pd 0.00 3.81 11.64", "Pd 2.75 7.70 11.64", "Pd 2.75 3.97 11.64", "Pd 5.50 0.08 11.64", "Pd 5.50 3.81 11.64", "Pd 8.25 7.70 11.64", "Pd 8.25 3.97 11.64", "Pd 9.60 1.95 10.28", "Pd 4.10 1.95 10.28", "Pd 9.65 5.84 10.28", "Pd 1.35 5.84 10.28", "Pd 4.15 5.84 10.28", "Pd 6.85 5.84 10.28", "Pd 6.90 1.95 10.28", "Pd 1.40 1.95 10.28", "Pd 8.25 3.87 8.89", "Pd 8.25 0.02 8.89", "Pd 0.00 3.91 8.89", "Pd 0.00 7.76 8.89", "Pd 2.75 3.87 8.89", "Pd 2.75 0.02 8.89", "Pd 5.50 3.91 8.89", "Pd 5.50 7.76 8.89"]}, "notes_on_the_results": {"doubts": ["It's magnetic in r²SCAN+rVV10 (26.2 μB over all atoms) but hardly or not at all in RPBE, so that may be r²SCAN's known excess of magnetism.", "In r²SCAN+rVV10 the program warned of: unconfirmed state.", "In RPBE the program warned of: unconfirmed state.", "In rev-vdW-DF2 the program warned of: unconfirmed state.", "Of the starting surface: It's magnetic in r²SCAN+rVV10 (26.7 μB over all atoms) but hardly or not at all in RPBE, so that may be r²SCAN's known excess of magnetism.", "Of the starting surface: In r²SCAN+rVV10 the program warned of: unconfirmed state.", "Of the starting surface: In RPBE the program warned of: unconfirmed state.", "Of the starting surface: In rev-vdW-DF2 the program warned of: unconfirmed state."]}, "run_times": ["r²SCAN+rVV10 relaxation of the starting surface in our DFT code, with other functionals' single points (64 atoms): 3,912 s on 16 vCPUs (AMD EPYC).", "r²SCAN+rVV10 relaxations of a gas in our DFT code, with other functionals' single points, 6 runs (1 to 3 atoms): 29 to 2,171 s each on 8 vCPUs (AMD EPYC).", "relaxations with the treatment undone, on the learned potential PET-MAD-S (1.6): 21 s on 32 vCPUs (AMD EPYC).", "r²SCAN+rVV10 relaxations of the surfaces that products leave behind, in our DFT code, with other functionals' single points, 2 runs (63 to 65 atoms): 1,383 to 3,432 s each on 32 vCPUs (AMD EPYC).", "basin hopping on the learned potentials PET-MAD-XS and PET-MAD-S (1.6), 2 runs (68 atoms): 730 to 794 s each on 16 vCPUs (AMD EPYC, Intel Xeon).", "r²SCAN+rVV10 relaxations of a coverage's candidates in our DFT code, with other functionals' single points (68 atoms): 5,698 s on 32 vCPUs (AMD EPYC)."]}